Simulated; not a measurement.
{"formula": "C10H14Cl2N4O7P2", "space_group": "C2/c", "property": "relaxed structure and formation energy", "method": {"name": "r²SCAN+rVV10", "program": "dft", "known_error": "On molecular and organic crystals with hydrogen in our tests, none with a Hubbard U, it put 14 formation energies 0.1 eV per atom below their measured enthalpies, and made volumes 5% too small, on average. Its competing phases and elements may have used any of our builds. Put on one zero, their energies agreed within 0.13 meV per atom in nine of ten, but about one magnetic run in fifty ended in another state."}, "notes": ["The hull is built from a list of measured and predicted phases of these elements, in the same method. Most of those were relaxed by a learned potential and then loosely by DFT, which in a few left the potential's cell as it was.", "The formation energy leaves out zero-point energy, which matters with so much hydrogen, and in our tests those of compounds rich in N–H bonds lay 0.06 to 0.19 eV per atom below their measured enthalpies.", "The cohesive energy is relative to free atoms, and not to free molecules.", "An organic compound can lie far above the hull and still keep, since its bonds change only over high barriers.", "The groups are judged by their atoms' distances, and leave out bonds to metals.", "A label such as C1 counts that element's sites, in the structure's order.", "The formation energy is relative to graphite, H₂ molecules, black P (measured enthalpies usually start from red P or else from white P, which lies higher), O₂ molecules, N₂ molecules and Cl₂ molecules.", "Our list of phases has no other structure of this formula, so none was compared.", "In a crystal of molecules, the gap in r²SCAN+rVV10 was typically 35 to 45% narrower than by G₀W₀ in our tests."], "structure": {"cell": {"a": 16.771, "b": 11.08, "c": 11.107, "beta": 129.59}, "sites": [["C", "8f", 0.1222, 0.1736, 0.4041], ["C", "8f", 0.123, 0.2126, 0.1937], ["C", "8f", 0.1276, 0.2993, 0.4312], ["C", "8f", 0.1315, 0.334, 0.2214], ["C", "8f", 0.1325, 0.3783, 0.3411], ["H", "8f", 0.1041, 0.0445, 0.2515], ["H", "8f", 0.1249, 0.0013, 0.4709], ["H", "8f", 0.119, 0.1731, 0.1008], ["H", "8f", 0.1096, 0.1125, 0.5664], ["H", "8f", 0.129, 0.3298, 0.5253], ["H", "8f", 0.1374, 0.475, 0.3605], ["H", "8f", 0.2277, 0.3175, 0.8852], ["P", "8f", 0.1023, 0.1914, 0.7986], ["O", "4e", 0, 0.7415, 0.25], ["O", "8f", 0.0682, 0.0935, 0.6807], ["O", "8f", 0.1573, 0.2962, 0.7824], ["O", "8f", 0.1662, 0.148, 0.9651], ["N", "8f", 0.1213, 0.0909, 0.4892], ["N", "8f", 0.1182, 0.1363, 0.2837], ["Cl", "8f", 0.1421, 0.4304, 0.1105]], "relaxed_in": "r²SCAN+rVV10", "before_relaxation": {"source": "a measured one from the Crystallography Open Database", "space_group": "C2/c", "cell": {"a": 16.872, "b": 11.144, "c": 11.266, "beta": 128.55}, "sites": [["C", "8f", 0.1219, 0.1721, 0.4117], ["C", "8f", 0.1226, 0.2132, 0.2049], ["C", "8f", 0.1276, 0.2976, 0.4401], ["C", "8f", 0.1304, 0.3331, 0.2323], ["C", "8f", 0.1319, 0.3761, 0.3516], ["H", "8f", 0.1138, 0.0607, 0.275], ["H", "8f", 0.1158, 0.0156, 0.4725], ["H", "8f", 0.1199, 0.1841, 0.1251], ["H", "8f", 0.1214, 0.112, 0.5691], ["H", "8f", 0.1285, 0.3257, 0.5185], ["H", "8f", 0.1358, 0.4581, 0.3698], ["H", "8f", 0.2107, 0.3129, 0.8751], ["P", "8f", 0.1036, 0.1919, 0.8077], ["O", "4e", 0, 0.7441, 0.25], ["O", "8f", 0.0775, 0.0923, 0.6995], ["O", "8f", 0.1575, 0.2965, 0.7915], ["O", "8f", 0.1616, 0.1535, 0.9699], ["N", "8f", 0.1194, 0.0904, 0.4939], ["N", "8f", 0.1186, 0.1362, 0.2941], ["Cl", "8f", 0.1383, 0.4304, 0.1217]]}}, "values": {"formation_energy_eV_per_atom": -0.673, "energy_above_hull_meV_per_atom": 172, "cohesive_energy_eV_per_atom": 4.74, "band_gap_eV": 2.78, "gap_is_direct": false, "least_direct_gap_eV": 2.81, "density_g_per_cm3": 1.82, "volume_Å3_per_atom": 10.2, "magnetic_order": "none", "covalent_groups_of_non_metals_per_formula_unit": {"C5H6ClN2": 2, "H2P2O7": 1}, "dimensions_of_bonding": 0, "is_polar": false, "nearest_neighbours_Å": {"H–N": 1.02, "H–O": 1.02, "C–H": 1.08, "C–N": 1.32, "C–C": 1.37, "P–O": 1.5, "C–Cl": 1.72}, "neighbours": {"C1": "2 N at 1.32 and 1.36 Å and 1 C at 1.42 Å", "C2": "1 H at 1.08 Å, 1 N at 1.35 Å and 1 C at 1.37 Å (N–C–C 120°)", "C3 and C5": "1 H at 1.08 to 1.09 Å and 2 C at 1.37 to 1.42 Å (C–C–C 120°)", "C4": "2 C at 1.37 and 1.41 Å (120° apart) and 1 Cl at 1.72 Å", "H1": "1 N at 1.05 Å, facing 1 O at 1.65 Å (N–H···O 173°)", "H2 and H4": "1 N at 1.02 Å, facing 1 O at 1.81 Å (N–H···O 158 to 165°)", "H3, H5 and H6": "1 C at 1.08 to 1.09 Å", "H7": "1 O at 1.02 Å, facing 1 O at 1.52 Å (O–H···O 178°)", "P": "4 O at 1.50 to 1.61 Å", "O1": "2 P at 1.61 Å (125° apart)", "O2 and O4": "1 P at 1.50 to 1.51 Å", "O3": "1 H at 1.02 Å and 1 P at 1.56 Å", "N1": "2 H at 1.02 Å (117° apart) and 1 C at 1.32 Å", "N2": "1 H at 1.05 Å and 2 C at 1.35 and 1.36 Å (C–N–C 123°)", "Cl": "1 C at 1.72 Å"}, "lowest_mixture_of_other_formulas": [{"formula": "NH4Cl", "space_group": "P-43m", "share_of_atoms": 0.308, "formation_energy_eV_per_atom": -0.706, "structure_is_from": "the Materials Project"}, {"formula": "(NH4)4P4O12", "space_group": "Cmce", "share_of_atoms": 0.308, "formation_energy_eV_per_atom": -1.334, "structure_is_from": "the Materials Project"}, {"formula": "C", "share_of_atoms": 0.244}, {"formula": "HPO3", "space_group": "Pbcm", "share_of_atoms": 0.086, "formation_energy_eV_per_atom": -1.918, "structure_is_from": "our own calculations"}, {"formula": "CO2", "space_group": "Pa-3", "share_of_atoms": 0.038, "formation_energy_eV_per_atom": -1.384, "structure_is_from": "the Materials Project"}, {"formula": "N2", "space_group": "P4_2/mnm", "share_of_atoms": 0.017, "formation_energy_eV_per_atom": -0.047, "structure_is_from": "the Materials Project"}], "energy_above_that_mixture_meV_per_atom": 172}, "measured": ["Measured at 293 K: a = 16.872 Å, b = 11.144 Å, c = 11.266 Å and β = 128.55° (Akriche and Rzaigui, Acta Crystallographica E, 2005; COD 2206408). The relaxed volume is 4.0% smaller. In the measured cell, the relaxed fractional coordinates put every atom but H within 0.18 Å of its measured place, and every H within 0.30 Å. A measured place of H is often rough, above all where it was found with X-rays, which hardly see H and put it too near the atom that it is bonded to."], "notes_on_the_results": {"notes": ["DFT reaches this structure both by itself and after a learned potential has taken the relaxation's first steps. No distortion of lower symmetry was looked for, except any that an order of spins or orbitals brings, so the crystal may be unstable against one.", "Through its 4 O, P shares a corner with 1 P (P–O–P 125°). That count leaves out C, N and Cl.", "The strongest bonds, judged by their lengths, form separate C₅H₆N₂Cl and H₂P₂O₇ groups, and the shortest contact between those is H–O at 1.52 Å. That joins two of one kind of part, and not parts of different kinds. Between atoms other than H it is O–O at 2.54 Å.", "No moments survive from a start with parallel spins.", "The band gap is indirect, from Γ to the zone-boundary point k = (1, 0, 0). The least direct gap lies at the zone-boundary point k = (1, 0, 0). Here k is in the reciprocal axes of the conventional cell."]}, "run_times": {"relaxation_and_ground_state": ["The learned potential PET-MAD, first guess at the structure, which DFT may not use (78 atoms): 32 s on 4 vCPUs (AMD EPYC).", "r²SCAN+rVV10 single point, 2 runs (78 atoms, 16 k-points, spin-polarised): 11 to 24 s each on 16 vCPUs.", "r²SCAN+rVV10 relaxation, 4 runs (78 atoms): from 16 s (2×2×2 k-mesh, 5 steps) to 41 s (16 k-points, 14 steps) on 16 vCPUs, summing to 91 s.", "r²SCAN+rVV10 single point with band energies, 2 runs (78 atoms, 16 k-points): 29 s (bands at 25 k-points) and 29 s (bands at 18 k-points) on 16 vCPUs (Intel Xeon).", "Together these used 51 vCPU-minutes."]}}